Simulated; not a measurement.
{"formula": "C5H8O7P2S2", "space_group": "C2/c", "property": "refractive index and optical absorption", "method": {"name": "r²SCAN+rVV10 by independent particles, moved to HSE06's gap, without excitons, local fields, phonons or spin–orbit coupling", "program": "dft", "known_error": "In our tests on three crystals of molecules or rare-gas atoms the refractive index was 6 to 9% too high, partly because their relaxed cells are denser than the measured ones."}, "notes": ["Local fields, which are strong in a molecule or a molecular ion, would lower the index most along its bonds, and can halve the birefringence, though they hardly changed a carbonate's.", "The onsets rest on HSE06's gap, which is too narrow in such crystals, and leave out excitons, which lower a real edge and so take back much of that error, or reverse it. In our two tests, that gap lay 0.3 and 0.4 eV above the measured edge of absorption.", "Coordinates of k are in the reciprocal axes of the conventional cell.", "The remaining notes are on the crystal's structure and ground state.", "In a crystal of molecules, the gap in r²SCAN+rVV10 was typically 35 to 45% narrower than by G₀W₀ in our tests."], "values": {"refractive_index_at_long_wavelengths": 1.78, "electronic_permittivity": 3.17, "refractive_index_at_589_nm": 1.82, "refractive_index_at_589_nm_by_polarisation": {"at 34° from c": 1.64, "along b": 1.9, "at 44° from a": 1.91}, "birefringence_at_long_wavelengths": 0.23, "birefringence_at_589_nm": 0.265, "abbe_number": 28, "onset_of_direct_absorption_at_1_per_μm_eV": 4.27, "onset_above_band_gap_eV": 0.06, "onset_of_direct_absorption_at_10_per_μm_eV": 4.3, "direct_absorption_at_589_nm_per_μm": 0, "efficiency_of_an_ideal_solar_cell_0.5_μm_thick_by_direct_absorption_percent": 0.0}, "structure": {"cell": {"a": 14.963, "b": 8.085, "c": 8.348, "beta": 99.57}, "sites": [["C", "4e", 0, 0.1814, 0.25], ["C", "8f", 0.0376, 0.1337, 0.8073], ["C", "8f", 0.0826, 0.2853, 0.8856], ["H", "8f", 0.034, 0.3866, 0.8827], ["H", "8f", 0.1104, 0.2625, 1.0132], ["H", "8f", 0.1716, 0.4227, 0.5285], ["H", "8f", 0.2399, 0.3513, 0.274], ["P", "8f", 0.1756, 0.3612, 0.7958], ["O", "4e", 0, 0.3313, 0.25], ["O", "8f", 0.1351, 0.3832, 0.6136], ["O", "8f", 0.2118, 0.482, 0.3822], ["O", "8f", 0.2473, 0.2695, 0.184], ["S", "8f", 0.083, 0.0578, 0.3712]], "relaxed_in": "r²SCAN+rVV10", "starting_structure": "a measured one from the Crystallography Open Database"}, "ground_state": {"method": "r²SCAN+rVV10", "program": "dft", "energy_above_hull_meV_per_atom": 113, "magnetic_order": "none"}, "notes_on_the_results": {"notes": ["Every transition is moved up by 0.83 eV, which makes the least direct gap 4.27 eV, as in HSE06. The band gap in HSE06 is 4.21 eV, and without phonons nothing is absorbed between the two.", "The transition across r²SCAN+rVV10's least direct gap, at a point near k = (0, 0.25, 0), is weak: its Kane energy 2|p|²/m is 0.40 eV, as a mean over polarisations. The first transition at that point whose mean Kane energy is 1 eV or more lies 1.34 eV higher. But absorption is strong just above that gap, so the transition across the least direct gap doesn't describe the edge.", "Some polarisation reaches 1 per μm at 4.27 eV, and at 4.65 eV all of them do, a spread of 0.37 eV. The first polarisation lies along b and the last at 38° from a, 90° apart.", "Up to 11 eV, the mean ε₂, smoothed by 0.1 eV, has 5 peaks, of which the lowest in energy and the most prominent are 2.0 at 5.0 eV, 2.9 at 6.3 eV, 2.0 at 6.9 eV and 1.7 at 8.2 eV."]}, "run_times": {"this_property": ["HSE06 single point with band energies (48 atoms, 15 k-points, bands at 6 k-points): 19 s on 16 vCPUs (AMD EPYC).", "r²SCAN+rVV10 single point with independent-particle optics (48 atoms, 48 k-points, 24-point k-mesh for the optics, 211 bands, k·p interpolation between the k-points): 37 s on 16 vCPUs (Intel Xeon).", "r²SCAN+rVV10 single point with independent-particle optics (48 atoms, 48 k-points, 1 k-point for the optics, 68 empty bands): 26 s on 16 vCPUs (Intel Xeon).", "Together these used 22 vCPU-minutes."]}}